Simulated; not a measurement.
{"formula": "AgInSiSe4", "space_group": "I-4", "property": "phonon spectrum", "method": {"name": "harmonic phonons by finite displacements in r²SCAN+rVV10", "program": "The DFT code for the forces and phonopy 4.13 for the interpolation, with our own scripts for the force constants and sums", "known_error": "In our tests of r²SCAN on insulators without moments, the highest optical frequency at Γ, without any longitudinal shift, was typically 1.3% from the measured one (91 crystals) and the entropy at 298 K 1.2% (62), with nine in ten within about 6 and 4%, but one soft polar mode was 30% too low."}, "notes": ["The force constants are from frozen waves at 4 distinct wavevectors, on a superlattice that is at least 11 Å across.", "The LO–TO splitting is from Born charges and ε∞ found by perturbation theory with r²SCAN.", "The optical frequencies at Γ are without the shift of the longitudinal modes.", "The sums over the modes are given whether or not the crystal survives to each temperature, and leave out anharmonicity and thermal expansion.", "An instability between the calculated wavevectors could be missed, as could a weak one to a uniform strain.", "The Debye temperature is that of a Debye spectrum with the same mean frequency, and can lie far from the usual one, which rests on the sound waves.", "The dispersion's lines are in the reciprocal axes of the conventional cell, and run from Γ up to the wave that doubles the primitive cell. A point with * is interpolated, which is least sure for the lowest branches, and can make a real mode imaginary. At ζ = 0 the longitudinal modes have their shift for that direction.", "Wavevectors q are in the reciprocal axes of the conventional cell.", "The remaining notes are on the crystal's structure and ground state.", "r²SCAN+rVV10 puts Cu's and Ag's filled d levels too high, so such a compound's gap is typically 0.6 to 1.1 eV too narrow, and can close."], "values": {"has_imaginary_modes": false, "highest_frequency_cm-1": 433, "optical_frequencies_at_gamma_cm-1": [46, 46, 64, 102, 114, 114, 134, 142, 142, 174, 174, 194, 212, 212, 219, 398, 398, 415], "highest_longitudinal_frequency_at_gamma_cm-1": 433, "frequencies_at_zone_boundary_cm-1": {"q = (1/2, 0, 1/2)": [36, 44, 52, 58, 64, 68, 103, 109, 114, 123, 129, 147, 170, 180, 192, 209, 216, 225, 405, 409, 422], "q = (0, 0, 1)": [39, 39, 53, 53, 54, 77, 98, 104, 104, 135, 142, 142, 162, 179, 196, 213, 213, 222, 410, 410, 432], "q = (1/2, 1/2, 0)": [40, 42, 44, 47, 57, 58, 93, 108, 115, 140, 140, 141, 171, 184, 198, 200, 209, 229, 401, 422, 425]}, "dispersion_cm-1": {"(ζ, 0, 0)": {"ζ = 0": [0, 0, 0, 46, 46, 64, 102, 114, 116, 134, 142, 146, 174, 174, 194, 212, 219, 221, 398, 415, 417], "ζ = 1/4*": [28, 30, 44, 47, 52, 66, 99, 111, 114, 132, 133, 147, 173, 178, 192, 211, 216, 224, 401, 413, 417], "ζ = 1/2*": [38, 48, 51, 55, 63, 70, 97, 111, 113, 123, 129, 149, 170, 180, 191, 209, 217, 225, 407, 413, 417], "ζ = 3/4*": [41, 48, 52, 55, 57, 73, 95, 108, 112, 132, 134, 145, 166, 179, 193, 211, 215, 223, 410, 413, 424], "ζ = 1": [39, 39, 53, 53, 54, 77, 98, 104, 104, 135, 142, 142, 162, 179, 196, 213, 213, 222, 410, 410, 432]}, "(ζ, ζ, 0)": {"ζ = 0": [0, 0, 0, 46, 46, 64, 102, 114, 116, 134, 142, 146, 174, 174, 194, 212, 219, 221, 398, 415, 417], "ζ = 1/8*": [18, 23, 35, 46, 49, 65, 100, 112, 114, 132, 140, 144, 174, 177, 193, 210, 217, 224, 400, 414, 416], "ζ = 1/4*": [32, 41, 45, 49, 59, 66, 98, 106, 114, 126, 140, 144, 175, 178, 194, 207, 216, 226, 403, 414, 417], "ζ = 3/8*": [40, 45, 45, 49, 58, 62, 94, 108, 113, 131, 141, 144, 174, 180, 196, 203, 212, 228, 402, 420, 421], "ζ = 1/2": [40, 42, 44, 47, 57, 58, 93, 108, 115, 140, 140, 141, 171, 184, 198, 200, 209, 229, 401, 422, 425]}, "(0, 0, ζ)": {"ζ = 0": [0, 0, 0, 46, 46, 65, 112, 114, 114, 134, 142, 142, 174, 175, 205, 212, 212, 219, 398, 398, 433], "ζ = 1/4*": [16, 16, 26, 46, 46, 65, 108, 112, 112, 135, 142, 142, 173, 174, 204, 212, 212, 220, 400, 400, 433], "ζ = 1/2*": [30, 30, 46, 48, 48, 69, 101, 109, 109, 136, 142, 142, 168, 176, 201, 213, 213, 221, 404, 404, 433], "ζ = 3/4*": [37, 37, 51, 51, 53, 75, 98, 105, 105, 136, 142, 142, 164, 178, 197, 213, 213, 222, 409, 409, 432], "ζ = 1": [39, 39, 53, 53, 54, 77, 98, 104, 104, 135, 142, 142, 162, 179, 196, 213, 213, 222, 410, 410, 432]}}, "density_of_states": {"bin_width_cm-1": 25, "percent_of_modes": [1, 13, 15, 5, 10, 14, 5, 10, 11, 3, 0, 0, 0, 0, 0, 0, 13, 1]}, "mean_frequency_cm-1": 165, "mean_frequency_by_element_cm-1": {"Ag": 76, "In": 120, "Si": 362, "Se": 149}, "debye_temperature_of_the_mean_frequency_K": 317, "widest_gap_cm-1": 169, "branch_groups": [{"branches": 6, "range_cm-1": [0, 77], "kinetic_energy_percent": {"Se": 39, "Ag": 35, "In": 24}}, {"branches": 6, "range_cm-1": [90, 150], "kinetic_energy_percent": {"Se": 74, "Ag": 13}}, {"branches": 2, "range_cm-1": [162, 185], "kinetic_energy_percent": {"Se": 90}}, {"branches": 4, "range_cm-1": [191, 229], "kinetic_energy_percent": {"Se": 74, "In": 26}}, {"branches": 3, "range_cm-1": [398, 433], "kinetic_energy_percent": {"Si": 83, "Se": 16}}], "zero_point_energy_meV_per_atom": 30.7, "vibrational_free_energy_meV_per_atom": {"50 K": 29, "100 K": 24, "200 K": 0, "298 K": -34, "600 K": -182, "1000 K": -436}, "vibrational_entropy_J_per_K_mol_atoms": {"50 K": 6.5, "100 K": 15.6, "200 K": 28.9, "298 K": 37.9, "600 K": 54.6, "1000 K": 67.2}, "isochoric_heat_capacity_J_per_K_mol_atoms": {"50 K": 9.6, "100 K": 16.5, "200 K": 21.5, "298 K": 23.2, "600 K": 24.5, "1000 K": 24.8}, "isochoric_specific_heat_at_298_K_J_per_g_K": 0.287, "mean_on_site_force_constant_N_per_m": {"Ag": 49, "In": 134, "Si": 239, "Se": 133}, "rms_displacement_along_one_axis_at_298_K_Å": {"Ag": 0.156, "In": 0.118, "Si": 0.101, "Se": 0.113}, "rms_displacement_along_one_axis_at_0_K_Å": {"Ag": 0.052, "In": 0.043, "Si": 0.049, "Se": 0.045}, "rms_displacement_by_axis_at_298_K_Å": {"Ag": {"c": 0.163, "perpendicular to c": 0.153}, "In": {"c": 0.114, "perpendicular to c": 0.12}, "Si": {"c": 0.101, "perpendicular to c": 0.1}, "Se": {"c": 0.117, "perpendicular to c": 0.111}}}, "structure": {"cell": {"a": 5.755, "c": 10.716}, "sites": [["Ag", "2a", 0, 0, 0], ["In", "2c", 0, 0.5, 0.25], ["Si", "2b", 0, 0, 0.5], ["Se", "8g", 0.1952, 0.2497, 0.6287]], "relaxed_in": "r²SCAN+rVV10", "starting_structure": "a calculated one, made by putting other elements into a structure from the Materials Project or the Crystallography Open Database and relaxing it with the learned potential PET-OMat"}, "ground_state": {"method": "r²SCAN+rVV10", "program": "dft", "energy_above_hull_meV_per_atom": 0, "magnetic_order": "none"}, "notes_on_the_results": {"notes": ["The zone's boundary is listed only where a wave doubles the cell. The softest mode there has 40% of its kinetic energy on Se, 38% on Ag and 19% on In. Ag moves furthest."]}, "run_times": {"this_property": ["r²SCAN+rVV10 single point, 13 runs (7 atoms, 128 k-points): 13 to 23 s each on 4 vCPUs (AMD EPYC), summing to 4.3 min.", "r²SCAN+rVV10 single point, 38 runs (14 atoms, 64 k-points): 12 to 24 s each on 16 vCPUs (AMD EPYC), summing to 10 min.", "r²SCAN DFPT permittivity and Born charges with their ground state (7 atoms, 5×5×5 k-mesh, further k-points of its own for the field's response): 13 s on 16 vCPUs (AMD EPYC).", "phonopy, phonon spectrum and thermal properties from given force constants (7 atoms): 2 s on 4 vCPUs (AMD EPYC).", "phonopy, phonon density of states from given force constants (7 atoms): 2 s on 4 vCPUs (AMD EPYC).", "phonopy, phonon dispersion from given force constants (7 atoms): 2 s on 4 vCPUs (AMD EPYC).", "Together these used 3.1 vCPU-hours."]}}